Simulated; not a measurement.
{"formula": "HgCd3Se4", "space_group": "P-43m", "property": "point defect", "of": {"defect": "Hg on Cd's site"}, "method": {"name": "r²SCAN+rVV10 supercell at one k-point, searched from several starting structures in PBEsol, corrected for its size, and set against HSE06's band edges", "program": "VASP 6.6.1, with our DFT code for the band edges and the permittivity, and pydefect 0.10.1 for the correction"}, "notes": ["Charges from +2 to −2 were calculated, in a supercell of 48 atoms whose images lie 10.6 Å apart. There, at one mean-value k-point, away from Γ, VASP relaxed 16 defect structures with PBEsol, and then, with r²SCAN+rVV10, the best at each charge that the defect held. A relaxation stops, often at its first step in the second functional, once it is predicted to gain under 4 meV more in the first or 8 meV in the second, and that gain is counted. One that runs out of steps may have up to 50 meV left. The size correction (after Kumagai and Oba) uses a static permittivity of 13.1.", "An electron that might trap itself beside it wasn't sought. Only the nearest neighbours are listed, so longer bonds may be left out.", "The remaining notes are on the crystal's structure and ground state.", "Without spin–orbit coupling, a narrow gap in r²SCAN+rVV10 of a compound of Sb, Te, Hg or Tl can be too wide as well as too narrow.", "With spin–orbit coupling a gap in r²SCAN+rVV10 is usually too narrow, so it needn't be nearer the real one than the gap without."], "caution": "Some of these results are doubtful; see the notes after them.", "values": {"host_band_gap_eV": 1.07, "stable_charges": [0], "transition_levels": [], "formation_energy_with_fermi_level_at_valence_band_top_eV": {"+2": 0.5, "0": 0.06}, "formation_energy_with_fermi_level_in_mid_gap_eV": 0.06, "growth_for_these_energies": {"favours_the_defect": "most", "chemical_potentials_from_elements_at_0_K_eV": {"Hg": 0.0, "Cd": -0.95}, "in_equilibrium_with": ["the phases into which the crystal would decompose, in its place", "solid CdSe from the Materials Project", "solid HgSe from the Materials Project"]}}, "structure": {"cell": {"a": 6.112}, "sites": [["Hg", "1a", 0, 0, 0], ["Cd", "3c", 0, 0.5, 0.5], ["Se", "4e", 0.2516, 0.2516, 0.2516]], "relaxed_in": "r²SCAN+rVV10", "starting_structure": "a calculated one from the Alexandria database"}, "ground_state": {"method": "r²SCAN+rVV10", "program": "our DFT code", "energy_above_hull_meV_per_atom": 9, "magnetic_order": "none"}, "notes_on_the_results": {"notes": ["Aligned by the mean electrostatic potential, HSE06's valence-band top lies 0.26 eV below r²SCAN+rVV10's, and its conduction-band bottom 0.26 eV above r²SCAN+rVV10's, whose gap is 0.55 eV with the supercell's settings. These values leave out spin–orbit coupling, which narrows the ground state's gap by 0.11 eV. Unless it is said below, a deep level stays put while those edges move, so its depth changes by that edge's shift.", "The defect is neutral at every Fermi level, with no level in the gap. No positive state was found to be stable in the gap (though the crossing (+2/0) lies only 0.22 eV inside the valence band).", "At a charge of 0, it has 4 Se at 2.66 Å, where Cd had 4 Se at 2.64 Å.", "At a charge of +2 it or the atoms near it can rearrange, but the best such structure that was found misses being stable by 0.45 eV where it comes nearest: it has 2 Se at 2.49 Å, where Cd had 4 Se at 2.64 Å (of which 2 Se are now 3.08 Å away), and lies 1.2 Å off the site, and 2 Se atoms have moved 0.9 to 1.0 Å towards the defect's site, and two Se have formed a bond of 2.43 Å.", "These energies put the crystal 9 meV per atom above its competing phases of other formulas, which is within the functional's error, so it is taken as level with them, which narrows the chemical potentials' range or fixes them.", "With the Fermi level at the valence-band top, the formation energy is 2.75 eV at a charge of −1 and 5.65 eV at −2. By these runs those charges are never stable, and in a larger cell the defect may not keep them."], "on_the_method": {"known_error": "This sort of defect wasn't checked systematically, but donors' levels deeper than 0.1 eV were 0.4 eV from measured ones on average, and anion vacancies' 0.6 eV; formation energies were 0.5 eV off for Schottky and Frenkel pairs, nearly all in halides, and a like calculation of neutral oxygen vacancies was 0.8 eV off."}}, "run_times": {"this_property": ["Our DFT code, r²SCAN single point, 2 runs (8 atoms): 7 s (54 k-points) and 10 s (256 k-points) on 4 vCPUs (AMD EPYC).", "Our DFT code, r²SCAN single point with band energies, 2 runs (8 atoms, 5×5×5 k-mesh): 6 s (bands at 2 k-points) and 14 s (bands at 36 k-points) on 4 vCPUs (AMD EPYC).", "Our DFT code, HSE06 single point (8 atoms, 5×5×5 k-mesh): 26 s on 16 vCPUs (AMD EPYC).", "Our DFT code, r²SCAN single point with band energies (8 atoms, 5×5×5 k-mesh, bands at 4 k-points): 6 s on 4 vCPUs (Intel Xeon 6975P-C).", "Our DFT code, r²SCAN DFPT Γ-point phonons, permittivity and Born charges with their ground state (8 atoms, 256 k-points, further k-points of its own for the field's response): 2.3 min on 4 vCPUs (AMD EPYC 9R45).", "pydefect, finite-size charge corrections, 15 runs: 2 to 5 s each on 4 vCPUs (Intel Xeon), summing to 50 s.", "Its runs, timed or not, include those on the perfect crystal, and any on an element, but not those behind its hull of competing phases."]}}